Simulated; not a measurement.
{"formula": "Cd4Te3Se", "space_group": "Pmm2", "property": "point defect", "of": {"defect": "Li on Cd's site", "site": ["Cd", "1b", 0, 0.5, 0.0353]}, "method": {"name": "HSE06 supercell at one k-point, with the atoms held where r²SCAN+rVV10 left them after a search in PBEsol, and corrected for its size", "program": "VASP 6.6.1, with our DFT code for the band gap and the permittivities, and pydefect 0.10.1 for the correction", "known_error": "Only two deep acceptors' levels were checked, which were 0.06 and 0.13 eV deeper than measured; it binds localised holes less deeply than our study in r²SCAN, by up to 2 eV in the widest gaps."}, "notes": ["Charges from +3 to −1 were calculated, in a supercell of 48 atoms whose images lie 11.1 Å apart. There, at one mean-value k-point, away from Γ, VASP relaxed 17 defect structures with PBEsol, and then, with r²SCAN+rVV10, the best at each charge that the defect held. A relaxation stops, often at its first step in the second functional, once it is predicted to gain under 4 meV more in the first or 8 meV in the second, and that gain is counted. One that runs out of steps may have up to 50 meV left. The size correction (after Kumagai and Oba) uses a static permittivity of 10.4 to 10.5 by axis. Of three sites it is on the one that is lowest at a charge of −1, by 0.09 and 0.17 eV in PBEsol. Its other charges were started only there, and on another site its levels may differ.", "Only the nearest neighbours are listed, so longer bonds may be left out.", "A shallow level's depth isn't the hybrid's own, since the model takes its mass and permittivity from the study in r²SCAN.", "The remaining notes are on the crystal's structure and ground state.", "Without spin–orbit coupling, a narrow gap in r²SCAN+rVV10 of a compound of Sb, Te, Hg or Tl can be too wide as well as too narrow.", "With spin–orbit coupling a gap in r²SCAN+rVV10 is usually too narrow, so it needn't be nearer the real one than the gap without."], "values": {"host_band_gap_eV": 1.39, "stable_charges": [0, -1], "further_charges_may_be_stable": true, "transition_levels": [{"charges": "0/-1", "above_valence_band_eV": 0.04, "below_conduction_band_eV": 1.35, "kind": "shallow acceptor"}]}, "structure": {"cell": {"a": 4.538, "b": 9.084, "c": 6.394}, "sites": [["Cd", "1a", 0, 0, 0], ["Cd", "1b", 0, 0.5, 0.0353], ["Cd", "2h", 0.5, 0.2618, 0.5], ["Te", "1c", 0.5, 0, 0.2603], ["Te", "2g", 0, 0.2581, 0.7595], ["Se", "1d", 0.5, 0.5, 0.2581]], "relaxed_in": "r²SCAN+rVV10", "starting_structure": "a calculated one from the Materials Project"}, "ground_state": {"method": "r²SCAN+rVV10", "program": "our DFT code", "energy_above_hull_meV_per_atom": 8, "magnetic_order": "none"}, "notes_on_the_results": {"notes": ["VASP then ran HSE06 on two of the defect's structures and on the perfect cell, with the atoms held. Those are the states that were stable in r²SCAN or might become so, and the hybrid hasn't tested any other charge. The valence-band top is the perfect cell's highest level, moved by r²SCAN's step from its k-point to the true top, and the gap of 1.4 eV is HSE06's by our DFT code. These values leave out spin–orbit coupling, which narrows the ground state's gap by 0.21 eV.", "As the Fermi level rises through the gap, the defect's charge goes from 0 to −1. (0/−1) is shallow: no deeper state of its hole was found, and a hydrogen-like model with a calculated band mass of 0.33 free-electron masses binds it by roughly 0.041 eV. No positive state was found to be stable in the gap (but no starting structure put a second hole into the first one's distortion).", "Counting from the valence-band top, the study from r²SCAN+rVV10's energies, in the same gap, has (0/−1) at 0.10 eV. That study's energy at a charge of 0 isn't plain r²SCAN's, whose self-interaction tends to spread a carrier. The trapped hole's energy is taken from its orbital, as calculated in the same structure without that carrier.", "At a charge of −1, it has 2 Se at 2.60 Å and 2 Te at 2.76 Å, where Cd had 2 Se at 2.68 Å and 2 Te at 2.82 Å."]}, "run_times": {"this_property": ["Our DFT code, r²SCAN single point, 2 runs (8 atoms): 12 s (36 k-points) and 19 s (140 k-points) on 4 vCPUs.", "Our DFT code, r²SCAN single point with band energies, 3 runs (8 atoms): from 8 s (36 k-points, bands at 4 k-points) to 22 s (36 k-points, bands at 78 k-points) on 4 vCPUs, summing to 50 s.", "Our DFT code, HSE06 single point with band energies (8 atoms, 72 k-points, bands at 1 k-point): 98 s on 16 vCPUs (AMD EPYC).", "Our DFT code, r²SCAN DFPT Γ-point phonons, permittivity and Born charges with their ground state (8 atoms, 96 k-points, 350-point k-mesh for the density and further k-points of its own for the field's response): 18 min on 4 vCPUs (Intel Xeon 6975P-C).", "pydefect, finite-size charge corrections, 21 runs: 2 to 4 s each on 4 vCPUs, summing to 47 s.", "Its runs, timed or not, include those on the perfect crystal, and the semilocal search for the defect's structures."]}}